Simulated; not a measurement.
{"formula": "LaMnInS3", "space_group": "Pnma", "property": "orbital make-up of the electronic states", "method": {"name": "r²SCAN, with Löwdin's projections of the states", "program": "our DFT code", "known_error": "In our tests on 61 crystals, our DFT code and VASP agreed within 0.05 eV on a centre and 1 point on a share nine times in ten, but another choice of orbitals often changes a share by 10 to 60% of itself, and typically moves a centre by 0.1 eV, or by 0.3 for an early metal's d and 0.7 for a metal's p."}, "notes": ["Our DFT code projects the states on free atoms' orbitals, made orthogonal by Löwdin's method, and our own script averages over energy, so counts and shares are approximate.", "A shell's centre is the mean energy of the middle 80% of its filled states, over all its element's atoms, and its marks are the means around their 10% and 90% points. Its count includes its share of the bonds, so a formally empty shell has one too.", "Energies are from the valence-band top, and states are counted down to −12 eV, or −17 for La 5d, In 5s, In 5p and S 3p. A shell may have gaps between its marks, so its centre is a mean and needn't be a level. Weight in a distant band can pull a mark far out, and the centre too.", "The shares of the highest filled and the lowest empty state are means over any states that are degenerate with them. Those within 0.3 eV can differ, since a flatter band nearby can outweigh that state.", "The rest of the states lies in shells that aren't named, such as most elements' outer s, or in no orbital, as between the atoms. Most metals' empty p shells aren't projected on, so their neighbours' counts and shares take in part of that weight.", "The d shell of La is wide enough to take in part of the neighbours' states, so its weight in the filled states can be too high.", "The f shell of La is empty in the free atom, so its count is mixed in from other states, and its weight in the filled states depends much on the projection.", "r²SCAN puts the empty f levels of La too low, so their share of the lowest empty states can be too high.", "These states are calculated without spin–orbit coupling, which would split In 5p.", "The remaining notes are on the crystal's structure and ground state.", "r²SCAN can choose the wrong magnetic order, or give one to a crystal that really has none."], "caution": "The crystal's structure or ground state is in some doubt; see the notes after the results.", "values": {"filled_shells": {"La 5d": {"electrons_per_atom": 1.7, "centre_eV": null, "lower_mark_eV": null, "upper_mark_eV": -1.5}, "La 4f": {"electrons_per_atom": 0.2, "centre_eV": -1.9, "lower_mark_eV": -3.6, "upper_mark_eV": -0.6}, "Mn 3d": {"electrons_per_atom": 5.3, "centre_eV": -2.9, "lower_mark_eV": -4.2, "upper_mark_eV": -1.1}, "In 5s": {"electrons_per_atom": 1.9, "centre_eV": -3.0, "lower_mark_eV": -5.4, "upper_mark_eV": -0.5}, "In 5p": {"electrons_per_atom": 1.0, "centre_eV": null, "lower_mark_eV": null, "upper_mark_eV": -1.3}, "S 3p": {"electrons_per_atom": 4.8, "centre_eV": -2.83, "lower_mark_eV": -4.7, "upper_mark_eV": -1.1}}, "shares_within_0.3_eV_of_the_valence_band_top_percent": {"S 3p": 45, "Mn 3d": 21, "In 5s": 20, "In 5p": 6, "La 5d": 3, "La 4f": 2, "the rest": 4}, "shares_within_0.3_eV_of_the_conduction_band_bottom_percent": {"Mn 3d": 34, "La 5d": 31, "In 5p": 11, "S 3p": 7, "La 4f": 6, "the rest": 10}, "shares_of_the_highest_filled_state_percent": {"S 3p": 47, "In 5s": 32, "Mn 3d": 6, "In 5p": 5, "La 4f": 5, "La 5d": 2, "the rest": 2}, "shares_of_the_lowest_empty_state_percent": {"La 5d": 38, "Mn 3d": 34, "In 5p": 11, "La 4f": 5, "S 3p": 4, "the rest": 9}}, "structure": {"cell": {"a": 11.667, "b": 4.254, "c": 11.91}, "sites": [["La", "4c", 0.0115, 0.25, 0.1728], ["Mn", "4c", 0.2578, 0.25, 0.8119], ["In", "4c", 0.161, 0.25, 0.525], ["S", "4c", 0.1076, 0.25, 0.9451], ["S", "4c", 0.2713, 0.25, 0.2135], ["S", "4c", 0.4596, 0.25, 0.8388]], "relaxed_in": "r²SCAN", "starting_structure": "a calculated one from the Open Quantum Materials Database"}, "ground_state": {"method": "r²SCAN", "program": "our DFT code", "energy_above_hull_meV_per_atom": 68, "magnetic_order": "antiferromagnetic"}, "notes_on_the_results": {"notes": ["Part of La 5d lies far down, among the s bands, which pull its lower mark down to −12.4 eV, and can pull its centre too, which comes out at −4.05 eV, so neither is given as a value.", "Part of In 5p lies far down, among the s bands, which pull its lower mark down to −12.6 eV, and can pull its centre too, which comes out at −4.55 eV, so neither is given as a value.", "The remaining notes are on the crystal's structure and ground state.", "In its magnetic order, a distortion shifts atoms by up to 0.03 Å, which is averaged out in the structure that is given.", "Without a U, the gap in r²SCAN of a compound with moments on an open d shell can be several times too narrow."]}, "run_times": {"this_property": ["Our DFT code, r²SCAN single point with density of states (48 atoms, 3×3×3 k-mesh, 175-point k-mesh for the density of states, spin-polarised): 5.8 min on 16 vCPUs (AMD EPYC)."]}}